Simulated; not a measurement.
{"formula": "CaLa2Ni3Pt6", "space_group": "R-3m", "property": "magnetic moments under pressure", "method": {"name": "r²SCAN, from cells of slightly less and more volume with the shape and atoms relaxed, at 0 K", "program": "dft", "known_error": "In our tests of r²SCAN on three strongly magnetic metals, the net moment's fall with pressure was within 12% of the measured one in two of them, but three times too small in YFe₂, and in 29 crystals whose d ln m/d ln V was 1 or more, another meta-GGA found no magnetic order in half, and typically differed by a factor of two in the rest."}, "notes": ["The values leave out spin–orbit coupling.", "The remaining notes are on the crystal's structure and ground state.", "r²SCAN can give a metal moments that are too large, or that the real one lacks, and can choose the wrong order."], "values": {"log_moment_slope_with_log_volume": 1.9, "hydrostatic_bulk_modulus_GPa": 153}, "structure": {"cell": {"a": 5.44, "c": 25.032}, "sites": [["Ca", "3a", 0, 0, 0], ["La", "6c", 0, 0, 0.1389], ["Ni", "3b", 0, 0, 0.5], ["Ni", "6c", 0, 0, 0.3326], ["Pt", "18h", 0.1668, 0.8332, 0.2527]], "relaxed_in": "r²SCAN", "starting_structure": "a calculated one from the Open Quantum Materials Database"}, "ground_state": {"method": "r²SCAN", "program": "dft", "energy_above_hull_meV_per_atom": 76, "magnetic_order": "ferromagnetic"}, "notes_on_the_results": {"notes": ["With 2% less and more volume (steps of 0.02 in ln V), and the shape and atoms relaxed, in the same magnetic order, the pressure changes by +3.21 and −2.90 GPa, which is a bulk modulus of 153 GPa. Each 1% of volume changes a by 0.32% and c by 0.35%.", "The integral of the spin density's size, which is 0.21 μB per atom, changes by −3.73% when squeezed and by +3.86% when stretched, so d ln m/d ln V is 1.90. The net moment changes by −0.040 and +0.043 μB per formula unit."]}, "run_times": {"this_property": ["r²SCAN relaxation in a fixed cell, 5 runs (12 atoms, 500 k-points, spin-polarised): from 43 s to 54 s (both of those: 3 steps) on 16 vCPUs (Intel Xeon), summing to 4.0 min."]}}